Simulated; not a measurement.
{"fragment": "H", "formula": "H", "covered_by": "Al*, 10 in the cell, or 9.3 a nm²", "face": "RuAl(100)", "about": "Part of a network of reactions for the thermal atomic layer deposition of RuAl on itself. The slab was cut from the crystal at rev-vdW-DF2's lattice (a = 2.993 Å), and is 8.8 Å thick, with its lowest 57% of atoms held and Al outermost. In rev-vdW-DF2 it had the lowest surface energy of 8 endings of 5 low-index faces that aren't polar, each in its smallest cell, at chemical potentials midway between those of the film's equilibria with its two neighbouring solids. In rev-vdW-DF2's tests of this slab with Cl, CO and an adatom, a finer k-mesh than the energies' moved an energy of adsorption by up to 0.02 eV (0.9%), a wider cell (where the site was the same) by 0.02 eV (0.9%), and more held layers by 0.02 eV (1.2%), where the percentages are of those energies' mean size.", "method": "Plane-wave PAW DFT in our DFT code. rev-vdW-DF2 made the structures and vibrations, from starts that learned potentials proposed, and r²SCAN+rVV10, optB88-vdW and RPBE are single points on those structures. optB88-vdW is close kin to rev-vdW-DF2, so their agreement shows little. RPBE has no dispersion, so it binds large fragments too weakly, to the slab and to each other. A star marks what is adsorbed. Energies are electronic, with no zero-point energy unless they say so. PET-MAD ran with D3 dispersion. The slab is Al48Ru36, with its lowest 48 atoms held, in a cell of 1.07 nm² by 25 Å, with a dipole correction. Its k-mesh is 2×2 shifted for structures and 3×3 for energies, which are extrapolated from a Gaussian smearing of 0.2 eV. Each energy had a search for lower electronic states. rev-vdW-DF2's also tested for a magnet, and the other methods have spin only where it found one. In a bond or a structure the slab's atoms are marked (s) and the layer's (l), and z is from the slab's highest atom under the layer alone. Atoms count as bonded within 1.22 times the sum of their covalent radii plus 0.1 Å, and hollows of different stacking aren't told apart. Wavenumbers are with the slab held still, so by the reduced mass the stretch of a bond to one of its atoms is too low, by up to about half where that atom is much the lighter. The layer is held still too, so the stretch of a heavy atom's bond to one of its light atoms can be several times too low. The layer serves as the surface. Its atoms stay near their places in the lowest arrangement found in which all touch the slab, and none of the slab's moves by over about 1.8 Å. Each energy is taken against that layer alone. Whatever the equation names is added to the whole layer. Whether such a layer would form, or last at a process's temperature, isn't tested here.", "the_layer_alone_in_rev-vdW-DF2": {"copies_by_their_bonds": {"Al to 4 Al": 10}, "contacts_of_bonding_length_between_copies": {"Al–Al": 17}}, "known_errors": ["Against 9 binding energies of H, O and small molecules on Ru, Rh and Ir, derived from measurements, the mean absolute error was 0.33 eV (29% of the mean size) in rev-vdW-DF2, 0.49 (43%) in r²SCAN+rVV10, 0.33 (29%) in optB88-vdW and 0.29 (25%) in RPBE. In rev-vdW-DF2, all of them were too strong. RPBE's error is mostly that of NH₃ and two alkanes, which it binds too weakly or not at all. In rev-vdW-DF2, 7 differences between them of over 0.2 eV (0.61 on average) were 25% off, and 100% had the right sign. So rev-vdW-DF2 missed our pass mark (0.2 eV and 25%, with differences under 50% off and 85% right in sign). Trends between faces are barely tested. No measured case had a halogen, a precursor or a large ligand, or was on Mo or a compound.", "That check is of clean faces. Among spectators only two values were checked, water's binding among O on Ru and CO's barrier to burning among O on Rh (with 0.44 of a layer, against the measured 0.5), and the mean absolute error was 0.18 eV (20% of the mean size) in rev-vdW-DF2, 0.33 (37%) in r²SCAN+rVV10, 0.18 (21%) in optB88-vdW and 0.27 (30%) in RPBE. These are too few for a pass.", "A lower arrangement may exist. A fragment that is no step's reactant has seldom had such a start.", "Of 161 random states and tops on covered faces, a search twice as long from another seed found one lower by over 0.1 eV for 29 (18%), by 1.12 eV at most, and only a higher one for 25. It found one for 1 of the 2 that had none.", "In 14 random cases with no spin in the narrower cells, VASP's r²SCAN+rVV10 gave the saddles' heights over their two ends within 0.008 eV of this program's on average (1.0% of their mean size), and 0.04 eV at worst."], "search": "The learned potential PET-MAD relaxed 32 starts. Another learned potential relaxed the lowest again, with more starts. DFT relaxed 5 of the proposed structures.", "reaction": "0.5 H2(g) → H*", "its_energy_eV": {"covered": {"rev-vdW-DF2": -0.09, "r²SCAN+rVV10": -0.18, "optB88-vdW": -0.03, "RPBE": 0.07, "range": "0.25 eV, of values near zero (0.15 eV without RPBE)", "signs": "differ, but only by RPBE's"}, "clean": {"rev-vdW-DF2": -0.19, "r²SCAN+rVV10": -0.1, "optB88-vdW": -0.25, "RPBE": -0.16}}, "rise_from_the_clean_face_eV": {"rev-vdW-DF2": 0.11, "r²SCAN+rVV10": -0.08, "optB88-vdW": 0.22, "RPBE": 0.23, "range": "0.31 eV, 194% of their mean size (0.30 eV without RPBE)", "signs": "differ"}, "in_rev-vdW-DF2": {"bonded": "H to 1 Ru", "bonded_on_the_clean_face": "H to 1 Al", "bonds_to_the_slab_Å": {"H1–Ru(s)": [1.68]}, "bader_charge_e": -0.44, "work_function_eV": {"the_layer_alone": 4.19, "with_it": 4.17}, "wavenumbers_cm-1": "552 553 1636", "structure_Å": "H1 0.00 0.00 0.41; Ru(s) 0.00 0.00 -1.27"}, "run_times": ["a search for a fragment's layers with the learned potential PET-MAD (108 atoms): 731 s on 16 vCPUs (AMD EPYC).", "anneals by molecular dynamics, and relaxations with a learned potential, and not DFT (94 atoms): 96 s on one shared H100.", "relaxations with a learned potential, and not DFT, 2 runs (94 to 95 atoms): 1 to 4 s each on one shared H100.", "rev-vdW-DF2 relaxation of a slab in our DFT code, 9 runs (94 to 95 atoms): 45 to 179 s each on 16 vCPUs (AMD EPYC, Intel Xeon).", "rev-vdW-DF2 single point on a slab in our DFT code, with a search for lower electronic states, 4 runs (94 to 95 atoms): 20 to 444 s each on 16 vCPUs (AMD EPYC, Intel Xeon).", "a search for a fragment's poses with the learned potential PET-MAD (95 atoms): 54 s on 16 vCPUs (AMD EPYC).", "r²SCAN+rVV10 single point on a slab in our DFT code, with a search for lower electronic states, 2 runs (94 to 95 atoms): 148 to 155 s each on 16 vCPUs (AMD EPYC).", "optB88-vdW single point on a slab in our DFT code, with a search for lower electronic states, 2 runs (94 to 95 atoms): 47 to 50 s each on 16 vCPUs (AMD EPYC, Intel Xeon).", "RPBE single point on a slab in our DFT code, with a search for lower electronic states, 2 runs (94 to 95 atoms): 28 to 75 s each on 16 vCPUs (AMD EPYC, Intel Xeon).", "rev-vdW-DF2 force constants of an adsorbate by finite differences in our DFT code (95 atoms): 67 s on 16 vCPUs (AMD EPYC)."]}